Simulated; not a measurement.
{"formula": "MgHg2Cd2Te5", "space_group": "I-4m2", "property": "infrared spectrum", "method": {"name": "r²SCAN+rVV10, from the harmonic vibrations at Γ and the Born charges, with the response to a field in r²SCAN", "program": "dft", "known_error": "In our tests of r²SCAN on 200 measured infrared and Raman lines of 41 crystals, half of the frequencies were within 1.6% and nine in ten within 7%, soft ones worst, but no intensity was compared with a measurement."}, "notes": ["By symmetry, the optical modes are 4A1, seen in Raman spectra alone; and 5B2 + 9E, seen in both Raman and infrared spectra.", "The lines are at their harmonic, transverse frequencies. Stability away from Γ wasn't calculated. Only some are described one by one, mostly the strongest. Intensities are areas, averaged over directions and for a mole of the formula as it's written. A relative one has the largest as 100. Brackets give the direction of the field that is absorbed. Only the main shares of the kinetic energy are given. A line with no motion named may still stretch bonds.", "The remaining notes are on the crystal's structure and ground state.", "The ground state's two gaps alone don't show whether spin–orbit coupling has inverted the bands.", "Without spin–orbit coupling, a narrow gap in r²SCAN+rVV10 of a compound of Sb, Te, Hg or Tl can be too wide as well as too narrow.", "With spin–orbit coupling a gap in r²SCAN+rVV10 is usually too narrow, unless the bands are inverted, so it needn't be nearer the real one than the gap without."], "caution": "Some of these results are doubtful; see the notes after them.", "structure": {"cell": {"a": 4.606, "c": 32.43}, "sites": [["Mg", "2a", 0, 0, 0], ["Hg", "4e", 0, 0, 0.1997], ["Cd", "4e", 0, 0, 0.401], ["Te", "2c", 0, 0.5, 0.25], ["Te", "4f", 0, 0.5, 0.0484], ["Te", "4f", 0, 0.5, 0.6491]], "relaxed_in": "r²SCAN+rVV10", "starting_structure": "a calculated one, made by putting other elements into a structure from the Materials Project or the Crystallography Open Database and relaxing it with the learned potential PET-OMat"}, "values": {"infrared_active_lines": 14, "strongest_line_cm-1": null}, "ground_state": {"method": "r²SCAN+rVV10", "program": "dft", "energy_above_hull_meV_per_atom": 4, "magnetic_order": "none"}, "notes_on_the_results": {"notes": ["The response to a field didn't converge with the k-points. The DFT code puts the error of ε∞ at 0.74. So the spectrum's numbers are only as calculated, and none but the number of lines counts as a value.", "Of the other modes, the infrared spectrum allows those at 24, 29, 43, 59, 118 and 128 cm⁻¹, and forbids those at 55, 91, 130 and 157 cm⁻¹.", "The Born charges, as means over directions and each element's atoms, are 2.11 for Mg, 2.69 for Hg, 2.28 for Cd and −2.41 for Te.", "The lowest frequency is too near zero to tell whether the crystal would distort, since for such a vibration a real one under 20 cm⁻¹ can't be told from an imaginary one.", "The highest longitudinal wave lies at 280 cm⁻¹.", "Spin–orbit coupling may invert the bands, and these values, which leave it out, could then be far off."]}, "run_times": {"this_property": ["r²SCAN+rVV10 finite-difference Γ-point phonons with their ground state (10 atoms, 128 k-points): 6.3 min on 16 vCPUs (Intel Xeon).", "r²SCAN DFPT permittivity and Born charges with their ground state, 2 runs (10 atoms): 9.7 min (128 k-points, 960-point k-mesh for the field's response in a reduced basis) and 16 min (484 k-points, 1,936-point k-mesh for the field's response in a reduced basis) on 32 vCPUs (AMD EPYC).", "Together these used 15 vCPU-hours."]}}